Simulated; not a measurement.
{"formula": "C2H14Mn2N2O10P2", "space_group": "P1", "property": "Bader charges", "method": {"name": "r²SCAN+U+rVV10 (U = 1.7 eV on Mn), with Bader's analysis of the density", "program": "our DFT code", "known_error": "In our tests on over 100 crystals, our DFT code's and VASP's mean charges of an element differed by 0.01 e in the median, and by about 0.3 e at most, in perchlorates, where our DFT code's match a calculation with all the electrons."}, "notes": ["Sites are numbered by element in the order of the structure's list, and are given only where an element's atoms differ by 0.05 e or more.", "A Bader charge is not an oxidation state: in a salt it's usually smaller, and in an alloy it also counts how the atoms share the space.", "Our own script averages the atoms' charges, and gives any maximum of the density on a bond between two like atoms of a non-metal or metalloid to those atoms.", "The remaining notes are on the crystal's structure and ground state.", "In our tests on oxides of divalent Mn or Ni, the gap in r²SCAN with a U was mostly too narrow, by up to 1.8 eV.", "r²SCAN+U+rVV10 can choose the wrong magnetic order, or give one to a crystal that really has none."], "structure": {"cell": {"a": 4.886, "b": 5.759, "c": 9.879, "alpha": 77.82, "beta": 87.87, "gamma": 85.13}, "sites": [["N", "1a", 0, 0, 0], ["N", "1a", 0.4366, 0.487, 0.9043], ["H", "1a", 0.06, 0.4513, 0.281], ["H", "1a", 0.1515, 0.0295, 0.0651], ["H", "1a", 0.2885, 0.4648, 0.8372], ["H", "1a", 0.4391, 0.0925, 0.6361], ["H", "1a", 0.4407, 0.3413, 0.9892], ["H", "1a", 0.453, 0.6863, 0.0588], ["H", "1a", 0.4763, 0.8533, 0.8857], ["H", "1a", 0.5528, 0.8353, 0.6187], ["H", "1a", 0.6279, 0.4757, 0.8531], ["H", "1a", 0.8102, 1.0078, 0.0505], ["H", "1a", 0.9563, 0.7199, 0.2761], ["H", "1a", 0.9631, 0.6326, 0.0238], ["H", "1a", 0.9907, 0.1434, 0.9136], ["H", "1a", 0.9896, 0.7927, 0.8489], ["Mn", "1a", 0.0677, 0.9798, 0.4753], ["Mn", "1a", 0.5675, 0.4937, 0.4297], ["C", "1a", 0.0657, 0.7725, 0.9536], ["C", "1a", 0.3742, 0.7113, 0.9543], ["P", "1a", 0.5118, 0.0617, 0.2702], ["P", "1a", 0.9946, 0.4323, 0.634], ["O", "1a", 0.3051, 0.4273, 0.6077], ["O", "1a", 0.3602, 0.2651, 0.3323], ["O", "1a", 0.3764, 0.8314, 0.3441], ["O", "1a", 0.3859, 0.9317, 0.6387], ["O", "1a", 0.4677, 0.1018, 0.1133], ["O", "1a", 0.8192, 0.0399, 0.2979], ["O", "1a", 0.8501, 0.6786, 0.566], ["O", "1a", 0.866, 0.2495, 0.5646], ["O", "1a", 0.8974, 0.5665, 0.2661], ["O", "1a", 0.9373, 0.3821, 0.7911]], "relaxed_in": "r²SCAN+U+rVV10 (U = 1.7 eV on Mn)", "starting_structure": "a measured one from the Crystallography Open Database"}, "values": {"mean_charges_e": {"N": -1.2, "H": 0.42, "Mn": 1.59, "C": 0.31, "P": 3.86, "O": -1.5}, "charges_of_unlike_sites_e": {"H1": 0.64, "H2": 0.52, "H3": 0.5, "H4": 0.62, "H5": 0.53, "H6": 0.07, "H7": 0.06, "H8": 0.64, "H9": 0.53, "H10": 0.51, "H11": 0.62, "H12": 0.07, "H13": 0.53, "H14": 0.07, "O1": -1.57, "O2": -1.57, "O3": -1.57, "O4": -1.27, "O5": -1.54, "O6": -1.57, "O7": -1.57, "O8": -1.57, "O9": -1.27, "O10": -1.54}, "mean_basin_volumes_Å3": {"N": 13.3, "H": 3.2, "Mn": 10.2, "C": 7.5, "P": 2.8, "O": 15.7}}, "ground_state": {"method": "r²SCAN+U+rVV10", "program": "our DFT code", "energy_above_hull_meV_per_atom": 42, "magnetic_order": "ferrimagnetic"}, "notes_on_the_results": {"notes": ["The remaining notes are on the crystal's structure and ground state.", "Its opposed Mn moments are equal, as in an antiferromagnet, and it counts as ferrimagnetic only because no symmetry relates their sites."]}, "run_times": {"this_property": ["Our DFT code, r²SCAN+U+rVV10 single point with Bader charges (32 atoms, 168 k-points, spin-polarised): 87 s on 16 vCPUs (AMD EPYC)."]}}